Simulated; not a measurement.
{"formula": "Ba4EuPt3O12", "space_group": "C2/m", "property": "Mössbauer parameters", "of": {"nucleus": "151Eu"}, "method": {"name": "r²SCAN", "program": "dft", "known_error": "In our tests its isomer shifts missed 26 measured ones by 1.3 mm/s on average, of a range of 14."}, "notes": ["The parameters are for atoms at rest. Velocities are for the γ ray of 21.54 keV. The coupling is eQVzz, for the ground level's tabulated quadrupole moment Q of +903 mb (Stone, IAEA, INDC(NDS)-0833, 2021).", "The isomer shift is against EuF₃, from the density at the nucleus by a straight line that is fitted to the measured shifts of 26 sites. It spreads the shifts of Eu(II) about half as widely again as they are measured. For Eu(III) it has held only in oxides and a fluoride. Beside Cl and Br, r²SCAN left that ion partly divalent, and its shift 4 mm/s too low. We haven't compared this nucleus's calculated couplings with measured ones.", "Spin–orbit coupling is left out, which can move the gradients at and beside Eu and Pt. In our tests it moved some heavy elements' by next to nothing, and Bi's in Bi₂Se₃ by over half.", "The gradients are those of the magnetic state, whose order, uneven filling of the orbitals or slight distortion can give a site a gradient or an asymmetry that the structure's symmetry forbids.", "In a metal, Eu that is really trivalent or of intermediate valence can come out too nearly divalent, with a shift that is several mm/s too low.", "The remaining notes are on the crystal's structure and ground state.", "r²SCAN can make the volume of a compound of divalent Eu 5% too small. It also binds trivalent Eu too weakly, by about 0.6 eV for each Eu atom beyond its usual error, in our test against measurement.", "r²SCAN can choose the wrong magnetic order in a metal."], "caution": "The crystal's structure or ground state is in some doubt; see the notes after the results.", "structure": {"cell": {"a": 10.256, "b": 5.861, "c": 11.094, "beta": 113.63}, "sites": [["Ba", "4i", 0.1321, 0, 0.376], ["Ba", "4i", 0.2717, 0, 0.8581], ["Eu", "2a", 0, 0, 0], ["Pt", "2d", 0, 0.5, 0.5], ["Pt", "4i", 0.4337, 0, 0.2334], ["O", "4i", 0.241, 0, 0.093], ["O", "4i", 0.3762, 0, 0.6041], ["O", "8j", 0.0015, 0.2593, 0.8543], ["O", "8j", 0.1113, 0.2775, 0.6463]], "relaxed_in": "r²SCAN", "starting_structure": "a guess, made by putting other elements into another crystal's structure, and relaxing or resizing it with learned potentials"}, "values": {"sites": {"Eu": {"isomer_shift_mm_per_s": 3.2, "quadrupole_coupling_mm_per_s": null}}}, "ground_state": {"method": "r²SCAN", "program": "dft", "energy_above_hull_meV_per_atom": 3, "magnetic_order": "ferromagnetic"}, "notes_on_the_results": {"notes": ["At Eu the calculation gives a quadrupole coupling eQVzz of −6.76 mm/s, from Vzz = −5.38 at 44° to its shortest bond (to O) and η = 0.81, with Vzz in 10²¹ V/m².", "No quadrupole coupling is given as a value, since the f shell isn't half full, and this calculation can't be relied on for which of its orbitals are filled.", "No hyperfine field is given, since in our tests at Eu and Gd its contact part was 3 to 8 times the whole measured field.", "The remaining notes are on the crystal's structure and ground state.", "Its Eu has a moment of about 6 μB, which marks it as trivalent, or nearly so. The real trivalent ion has no moment in its ground state, since its orbital moment, which is left out here, cancels its spin. r²SCAN also puts its one empty majority-spin 4f level at or just above the Fermi level, which closes any real gap or makes it far too narrow.", "The ground state's Fermi level lies about 0.4 eV below a gap of about 2.1 eV, with 2 holes between them for every 20 atoms. r²SCAN puts europium's filled 4f states too high, which often closes a gap, and then makes its magnetic order unreliable. In that functional the crystal's electrons nearly fill whole bands, so the real one may well be a semiconductor."]}, "run_times": {"this_property": ["r²SCAN single point with electric field gradients, 2 runs (20 atoms, spin-polarised): 2.6 min (605 k-points) and 3.3 min (324 k-points) on 16 vCPUs."]}}